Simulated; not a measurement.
{"material": "amorphous SiO₂/largely crystalline HfO₂ with an oxide layer of 50% In and 50% Ti", "family": "dipole layers between amorphous silica and largely crystalline hafnia", "design": {"dopant": "In", "codopant": "Ti", "share": 50}, "added_cations_1e14_per_cm2": {"In": 3.63, "Ti": 3.63}, "method": "Learned potentials made this structure. NEP89 quenched the two films, and PET-MAD relaxed them, and then, with every mass set to 25 u, melted the middle of the stack at 5000 K, held it at 3200 K for 4.5 ps, cooled it to 1400 K in 9 ps and then to 100 K, and relaxed it. r²SCAN at 500 eV (PAW, Γ point, dipole correction) then relaxed it for up to 12 steps, towards 0.12 eV/Å. Atoms tagged 0 stayed where the potentials put them, and those tagged 2 moved as one body. The undoped stacks' and crystalline oxides' values were calculated beforehand in the DFT code, with the same PAW files. A threshold shift is the vacuum step of a blank, which is the same stack with a layer of HfO₂, less this stack's.", "check_against_measurements": "This method missed its check: for six elements, differences between mean shifts were 0.32 V off, where 0.25 was allowed and predicting no change gives 0.44. That supports a large change's direction, and not its size. The other quantities are unchecked. No measured shift was compared for In. Measured with Ti alone, in other stacks: about +0.25 V for 1 nm of its oxide (Maeng et al., Applied Physics Letters 96, 082905, 2010).", "limits": "There is no silicon channel, gate metal or fixed charge, and the layer was put at the interface by hand. The potentials have no explicit long-range electrostatics. PET-MAD's energies favour large dipoles more than r²SCAN's do, so it probably exaggerates differences between layers. The slab's free faces can set its gap. The melt's height is fixed by an assumed volume for each oxide, which the added thickness mostly repeats.", "note": "This is one small glass. Its step scatters from glass to glass by 0.6 to 1.2 V, depending on the layer, so only the mean of many is a prediction. A state's shares are as the DFT code divides it among the atoms, and another division would give other shares.", "zero_of_the_shifts": "The blank only adds HfO₂ to HfO₂, which should shift nothing, yet its vacuum step lies 0.26 ± 0.05 V from that of the stack with no layer, for an unknown cause. So the zero of these shifts is unsure by about that much, and those from the blank were mostly more negative than the measured ones. This layer's mean shift is negative from the blank and positive from the stack with no layer, so the calculation doesn't show which way it moves a threshold.", "threshold_shift_of_all_cells_V": {"mean": -0.048, "standard_error": 0.059, "cells": 126, "mean_from_the_stack_with_no_layer": 0.223}, "r2SCAN": {"vacuum_step_hafnia_less_silica_eV": -1.408, "slab_gap_eV": 3.594, "highest_filled_state_shares": {"O": 0.94, "Si": 0.0, "Hf": 0.04, "Ti": 0.0, "In": 0.01}, "lowest_empty_state_shares": {"O": 0.2, "Si": 0.0, "Hf": 0.05, "Ti": 0.72, "In": 0.02}, "threshold_shift_V": 0.611, "largest_force_left_eV_per_angstrom": 0.171, "dopants": {"In": {"effective_coordination_number": 5.15, "oxygen_bond_angstrom": 2.151, "share_of_its_oxygens_on_Si": 0.14, "share_of_its_oxygens_on_Hf": 0.76}, "Ti": {"effective_coordination_number": 4.78, "oxygen_bond_angstrom": 1.902, "share_of_its_oxygens_on_Si": 0.21, "share_of_its_oxygens_on_Hf": 0.63}}, "Si_O_Si_bridges": 44, "oxygens_on_one_Si": 8, "O_O_bonds": 0}, "structure_from_the_learned_potentials": {"cell_angstrom": [10.5, 10.5, 29.0], "elements": "O Si O O Si O O O Si O O O Si Si O O Si O O Si Si Si O O O O O O O Si Si O O Si O Si Si O Si O O O O O O O Si O O Si O Si O Si O Si O O O Si O O O Si O O Si Si O O O O O O Hf O O Hf O Hf O Hf O O Hf O O O O O O Hf O O Hf Hf O O Hf O Hf O O O O O O Hf Hf Hf O Hf O Hf Hf O Hf O O O O Hf O O O Hf Hf O O Hf O O O Hf O O Hf O O O Hf O O O Ti O Ti O O O O O O Ti In O O O O In Ti In O In O O", "tags": "1110100111100111100000000110110111001101000010001111101001101001000010112221222212112121221121211111221121111122211211221122122112221211122212211111111111111111111111", "positions_angstrom": [[0.712, 8.364, 12.633], [9.617, 8.672, 12.437], [5.966, 6.14, 9.213], [5.727, 4.44, 7.397], [5.724, 8.451, 11.003], [9.86, 3.636, 5.997], [4.069, 10.345, 7.735], [7.162, 8.116, 10.386], [9.084, 0.517, 14.624], [6.867, 3.792, 9.711], [5.692, 7.537, 12.319], [3.89, 1.062, 5.393], [5.192, 7.603, 6.181], [7.23, 2.206, 9.786], [0.826, 4.674, 9.931], [3.227, 5.762, 9.24], [1.602, 5.979, 9.355], [2.062, 2.992, 5.746], [9.553, 6.292, 6.155], [6.739, 4.906, 8.554], [4.602, 10.347, 6.19], [10.162, 10.208, 6.623], [0.714, 2.523, 7.933], [4.682, 3.587, 5.309], [3.867, 2.398, 7.652], [4.838, 5.654, 13.82], [3.646, 1.021, 12.696], [0.279, 1.008, 5.825], [8.698, 1.982, 9.051], [8.435, 8.606, 9.514], [3.622, 2.554, 6.032], [1.439, 7.239, 10.384], [7.6, 1.943, 11.382], [4.475, 7.143, 13.291], [6.201, 0.14, 6.358], [4.479, 6.776, 9.025], [1.994, 7.988, 11.714], [0.536, 1.975, 10.361], [4.22, 1.172, 8.677], [3.427, 0.974, 10.049], [7.399, 4.626, 5.421], [4.439, 8.884, 5.483], [8.222, 4.952, 7.868], [5.248, 6.187, 5.386], [5.861, 1.462, 9.18], [1.017, 6.368, 7.862], [5.783, 4.693, 5.804], [9.318, 7.638, 8.49], [1.905, 3.607, 12.045], [0.658, 3.487, 11.072], [2.709, 9.398, 11.447], [3.78, 0.102, 11.396], [6.661, 3.077, 15.824], [8.778, 4.847, 6.321], [5.306, 9.99, 11.313], [7.301, 9.563, 6.86], [8.658, 9.953, 6.082], [10.274, 0.266, 15.748], [7.438, 3.868, 13.192], [10.303, 7.266, 7.246], [8.9, 7.382, 13.122], [10.142, 0.188, 8.177], [4.367, 7.405, 7.551], [8.468, 2.793, 12.494], [7.586, 9.566, 8.463], [0.325, 8.695, 6.592], [10.347, 1.604, 8.944], [0.586, 2.57, 6.318], [9.699, 3.624, 11.817], [6.732, 8.081, 6.458], [9.383, 9.019, 10.822], [4.48, 7.981, 10.065], [8.623, 9.444, 21.677], [5.123, 6.721, 21.876], [1.624, 8.196, 23.262], [8.619, 5.268, 17.991], [3.365, 1.8, 23.686], [10.37, 0.359, 22.156], [5.116, 4.192, 21.679], [10.37, 5.608, 22.163], [5.788, 8.302, 16.426], [5.125, 8.195, 23.266], [3.236, 5.426, 19.928], [10.212, 2.749, 16.588], [6.871, 0.357, 22.163], [3.516, 8.283, 19.568], [6.869, 1.797, 23.691], [3.342, 2.913, 19.938], [10.373, 9.491, 23.629], [1.621, 6.721, 21.874], [6.847, 4.842, 19.988], [8.71, 4.003, 19.558], [1.62, 1.472, 21.87], [1.182, 7.933, 18.54], [8.617, 2.944, 23.267], [1.764, 9.481, 19.58], [3.385, 0.257, 20.02], [9.084, 1.91, 13.734], [10.126, 1.282, 17.935], [3.107, 8.463, 16.792], [1.618, 2.943, 23.263], [6.876, 9.491, 23.639], [9.202, 7.944, 19.34], [5.226, 2.686, 18.187], [3.373, 7.051, 23.686], [6.908, 10.484, 20.119], [8.074, 2.556, 18.16], [3.507, 1.606, 18.451], [1.321, 4.034, 16.11], [9.07, 6.727, 14.991], [10.37, 1.796, 23.687], [3.371, 5.608, 22.161], [8.622, 6.722, 21.875], [6.596, 1.331, 16.979], [1.592, 4.072, 19.492], [8.62, 1.474, 21.874], [6.642, 6.865, 17.373], [0.227, 7.545, 15.976], [3.375, 9.493, 23.637], [10.374, 7.049, 23.69], [8.471, 7.508, 16.777], [10.091, 6.822, 17.971], [5.128, 9.442, 21.681], [5.121, 1.47, 21.877], [5.015, 0.794, 15.597], [8.624, 8.195, 23.264], [6.87, 5.607, 22.164], [10.459, 2.746, 19.404], [5.063, 0.106, 17.966], [3.37, 0.358, 22.16], [6.861, 4.239, 23.64], [1.627, 9.442, 21.676], [10.351, 5.309, 19.994], [5.117, 2.945, 23.265], [6.527, 7.969, 19.048], [10.322, 10.449, 19.968], [5.241, 9.349, 19.563], [8.612, 4.194, 21.682], [6.875, 7.047, 23.691], [1.618, 4.192, 21.68], [4.97, 4.279, 19.452], [10.363, 4.239, 23.636], [3.366, 4.242, 23.637], [4.96, 5.704, 17.93], [4.416, 9.34, 15.809], [2.305, 5.373, 15.118], [3.586, 1.438, 14.466], [9.995, 5.011, 15.359], [1.578, 0.322, 17.994], [3.028, 6.954, 12.487], [4.301, 8.387, 14.277], [9.207, 9.885, 13.45], [4.718, 3.133, 14.034], [8.578, 9.57, 19.635], [1.272, 9.321, 16.038], [7.233, 5.657, 15.467], [1.313, 5.388, 17.812], [2.765, 10.399, 15.112], [8.544, 0.026, 18.047], [3.025, 4.396, 13.505], [6.139, 4.218, 14.387], [3.063, 6.791, 18.131], [2.288, 2.648, 14.919], [8.485, 3.889, 16.333], [2.227, 3.026, 17.719], [7.744, 0.572, 15.536]]}, "structure_after_r2SCAN": {"cell_angstrom": [10.5, 10.5, 29.0], "elements": "O Si O O Si O O O Si O O O Si Si O O Si O O Si Si Si O O O O O O O Si Si O O Si O Si Si O Si O O O O O O O Si O O Si O Si O Si O Si O O O Si O O O Si O O Si Si O O O O O O Hf O O Hf O Hf O Hf O O Hf O O O O O O Hf O O Hf Hf O O Hf O Hf O O O O O O Hf Hf Hf O Hf O Hf Hf O Hf O O O O Hf O O O Hf Hf O O Hf O O O Hf O O Hf O O O Hf O O O Ti O Ti O O O O O O Ti In O O O O In Ti In O In O O", "tags": "1110100111100111100000000110110111001101000010001111101001101001000010112221222212112121221121211111221121111122211211221122122112221211122212211111111111111111111111", "positions_angstrom": [[0.576, 8.461, 12.605], [9.475, 8.687, 12.311], [5.96, 6.132, 9.228], [5.727, 4.44, 7.397], [5.69, 8.441, 10.999], [9.86, 3.636, 5.997], [4.069, 10.345, 7.735], [7.152, 8.156, 10.411], [8.731, 0.472, 14.45], [6.849, 3.768, 9.687], [5.58, 7.402, 12.231], [3.89, 1.062, 5.393], [5.192, 7.603, 6.181], [7.211, 2.18, 9.722], [0.72, 4.654, 9.832], [3.192, 5.803, 9.29], [1.552, 5.96, 9.351], [2.062, 2.992, 5.746], [9.553, 6.292, 6.155], [6.739, 4.906, 8.554], [4.602, 10.347, 6.19], [10.162, 10.208, 6.623], [0.714, 2.523, 7.933], [4.682, 3.587, 5.309], [3.867, 2.398, 7.652], [4.523, 5.735, 13.853], [3.327, 0.914, 12.601], [0.279, 1.008, 5.825], [8.688, 1.984, 9.006], [8.417, 8.604, 9.486], [3.622, 2.554, 6.032], [1.253, 7.187, 10.382], [7.521, 1.865, 11.309], [4.302, 7.196, 13.189], [6.201, 0.14, 6.358], [4.479, 6.776, 9.025], [1.812, 7.996, 11.657], [0.482, 2.005, 10.38], [4.22, 1.172, 8.677], [3.394, 0.969, 10.02], [7.399, 4.626, 5.421], [4.439, 8.884, 5.483], [8.222, 4.952, 7.868], [5.248, 6.187, 5.386], [5.848, 1.43, 9.141], [1.017, 6.368, 7.862], [5.783, 4.693, 5.804], [9.318, 7.638, 8.49], [1.688, 3.83, 12.043], [0.506, 3.545, 11.033], [2.578, 9.334, 11.252], [3.659, 0.022, 11.322], [6.187, 2.996, 15.637], [8.778, 4.847, 6.321], [5.202, 9.953, 11.374], [7.301, 9.563, 6.86], [8.658, 9.953, 6.082], [9.82, 0.099, 15.632], [7.208, 3.796, 13.092], [10.303, 7.266, 7.246], [8.733, 7.344, 12.81], [10.142, 0.188, 8.177], [4.367, 7.405, 7.551], [8.308, 2.785, 12.403], [7.586, 9.566, 8.463], [0.325, 8.695, 6.592], [10.347, 1.604, 8.944], [0.586, 2.57, 6.318], [9.516, 3.65, 11.73], [6.732, 8.081, 6.458], [9.382, 9.103, 10.717], [4.485, 8.026, 10.002], [7.961, 9.122, 21.278], [4.462, 6.4, 21.477], [0.962, 7.874, 22.863], [7.996, 5.018, 17.629], [2.703, 1.478, 23.287], [9.708, 0.037, 21.757], [4.455, 3.87, 21.28], [9.708, 5.286, 21.764], [5.262, 8.053, 16.246], [4.464, 7.873, 22.867], [2.643, 5.102, 19.553], [9.749, 2.566, 16.438], [6.209, 0.036, 21.764], [2.904, 7.919, 18.942], [6.207, 1.475, 23.292], [2.728, 2.557, 19.614], [9.712, 9.169, 23.23], [0.959, 6.399, 21.475], [6.219, 4.58, 19.611], [8.116, 3.744, 19.201], [0.958, 1.15, 21.471], [0.611, 7.849, 17.813], [7.956, 2.622, 22.868], [1.148, 9.156, 19.168], [2.805, -0.136, 19.639], [8.921, 1.903, 13.646], [9.481, 0.97, 17.723], [2.646, 8.212, 16.178], [0.956, 2.621, 22.864], [6.215, 9.169, 23.24], [8.81, 7.659, 19.128], [4.659, 2.376, 17.865], [2.711, 6.729, 23.287], [6.204, 10.231, 19.723], [7.557, 2.25, 17.879], [2.895, 1.301, 18.117], [0.809, 3.804, 15.851], [8.689, 6.565, 14.639], [9.708, 1.474, 23.288], [2.709, 5.286, 21.762], [7.96, 6.4, 21.476], [6.112, 1.135, 16.762], [1.002, 3.791, 19.157], [7.958, 1.152, 21.474], [6.195, 6.58, 17.056], [-0.223, 7.379, 15.4], [2.714, 9.172, 23.238], [9.713, 6.727, 23.291], [8.063, 7.304, 16.496], [9.548, 6.569, 17.709], [4.467, 9.12, 21.282], [4.459, 1.148, 21.478], [4.683, 0.737, 15.281], [7.962, 7.873, 22.864], [6.208, 5.285, 21.765], [9.864, 2.487, 19.13], [4.458, -0.221, 17.552], [2.708, 0.036, 21.761], [6.199, 3.918, 23.241], [0.965, 9.121, 21.277], [9.716, 5.051, 19.623], [4.456, 2.624, 22.866], [6.192, 7.802, 18.763], [9.652, 10.183, 19.549], [4.61, 8.985, 19.156], [7.95, 3.872, 21.283], [6.213, 6.726, 23.292], [0.956, 3.87, 21.281], [4.351, 4.005, 19.078], [9.701, 3.918, 23.237], [2.704, 3.921, 23.238], [4.485, 5.468, 17.579], [4.028, 9.301, 15.619], [2.125, 5.29, 15.422], [3.221, 1.43, 14.299], [9.587, 4.802, 14.992], [1.025, 0.132, 17.751], [2.823, 6.961, 12.454], [4.15, 8.601, 13.939], [8.906, 9.861, 13.275], [4.317, 3.16, 13.831], [7.824, 9.178, 19.242], [0.822, 9.135, 15.722], [6.796, 5.554, 15.198], [0.665, 5.142, 17.549], [2.367, 10.49, 15.148], [7.834, -0.28, 17.705], [2.731, 4.572, 13.571], [5.798, 4.138, 14.212], [2.521, 6.438, 17.305], [1.862, 2.677, 14.596], [8.088, 3.657, 15.956], [1.722, 2.817, 17.397], [7.348, 0.586, 15.256]]}, "run_times": ["melt and quench of 2 cells with the learned potential PET-MAD, 64 runs (166 atoms): 2,006 to 6,057 s each on 4 vCPUs (AMD EPYC, Intel Xeon).", "r²SCAN relaxation, 127 runs (166 atoms): 87 to 971 s each on 16 vCPUs (AMD EPYC, Intel Xeon).", "HSE06 single point, 4 runs (166 atoms): 554 to 1,938 s each on 16 vCPUs (AMD EPYC, Intel Xeon)."]}